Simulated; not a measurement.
{"material": "AlN with B on 12.5% of the cation sites and Y on 12.5% of the cation sites, stress-free", "series": ["AlN with n B on cation sites and n Y on cation sites, in a cell of 48 formula units, stress-free: the number n changes", "AlN with 6 X on cation sites and 6 Y on cation sites, in a cell of 48 formula units, stress-free: the element X changes", "AlN with 6 B on cation sites and 6 X on cation sites, in a cell of 48 formula units, stress-free: the element X changes"], "method": "Plane-wave PAW DFT in our DFT code, with static nuclei, in a neutral periodic cell of 48 formula units, Al36B6Y6N48. Structures were searched with the learned potential PET-MAD, which also proposed the steps, and relaxed on r²SCAN+rVV10's forces at the k-point (¼, ¼, ¼). Values in r²SCAN, PBEsol and LDA are each relaxed again in that functional, on its own lattice, and HSE06's are single points on the r²SCAN+rVV10 structures. Energies, gaps and charges are taken on four k-points that include Γ, after a search for lower electronic states, which also tries spin in the main method, and in the others if the gap is narrow. A gap is between the last filled and the first empty level there, a defect's included. The smooth cutoff is centred at 570 eV, or 510 eV in HSE06. The cell's size and c/a are free, and it keeps its hexagonal or cubic shape. The cations are in one fixed quasi-random arrangement. Coordinations are Hoppe's effective ones, with their weighted bond lengths. The layered structure is the wurtzite's own cell, relaxed with each column's mean buckling held at zero, so it needn't be a minimum. Rock salt and zinc blende have a quasi-random arrangement of their own. Two cells' levels are lined up by the mean electrostatic potential at their N atoms. There is no vibrational, surface or interface energy.", "known_errors": ["The checks against measurements give mean differences, for r²SCAN+rVV10 unless another method is named. Our marks were set beforehand. A value's is in brackets, and changes between compositions or stresses have to be within 50% of their size, with 80% going the right way.", "The lattice constant a, against AlScN and GaScN films: 0.8% off on 13 values (mark 1%); the changes are 31% off; 9 of 9 go the right way. This met our marks.", "The ratio c/a, against AlScN, AlBN, GaScN and ZnMgO films: 0.9% off on 20 values (mark 1.5%); the changes are 33% off; 12 of 12 go the right way. This met our marks.", "The HSE06 gap, against AlScN, AlBN, AlYN and ZnMgO films: 12% off on 13 values (mark 10%); the changes are 39% off; 7 of 8 go the right way. This missed our marks.", "The dopant's share past which rock salt is lower than wurtzite, against where it first appears in films: 33% off on 4 values (mark 25%). This missed our marks. It's 49% against 35 to 40% in AlScN, 37% against 58% in ZnMgO, and 19% against 30% in AlCrN.", "Other dopants weren't checked, nor the effects of vacancies or strain.", "VASP's r²SCAN+rVV10 differs by 1% on 7 energies (of 339 meV per formula unit on average).", "In undoped crystals, on 33 energies (of 350 meV per formula unit on average), the differences from the RPA are 3% for r²SCAN+rVV10, 5% for r²SCAN, 9% for PBEsol, 6% for LDA and 4% for HSE06.", "A doped cell's stress-free phases are searched twice, the second time harder. So a lower form may remain.", "Another quasi-random arrangement of the dopants changed 36 energies between phases by 5% on average, and 27 meV per formula unit at most."], "doubts": ["Some of these results are doubtful; see the notes after them."], "energy_over_the_wurtzite_phase_meV_per_formula_unit": {"layered hexagonal (held flat)": {"r²SCAN+rVV10": 278.2, "r²SCAN": 283.1, "PBEsol": 239.0, "LDA": 242.1, "HSE06": 276.0, "methods_agree_on_the_sign": "yes"}, "rock salt": {"r²SCAN+rVV10": 306.8, "PBEsol": 234.1, "LDA": 231.0, "HSE06": 303.6, "methods_agree_on_the_sign": "yes among these, but there is no value in r²SCAN"}, "zinc blende": {"r²SCAN+rVV10": 48.7, "r²SCAN": 51.2, "PBEsol": 45.4, "LDA": 45.3, "HSE06": 55.1, "methods_agree_on_the_sign": "yes"}}, "lowest_of_these": {"r²SCAN+rVV10": "wurtzite", "r²SCAN": "wurtzite", "PBEsol": "wurtzite", "LDA": "wurtzite", "HSE06": "wurtzite"}, "changes": {"from": "AlN, stress-free", "the layered hexagonal (held flat) phase's energy over the wurtzite phase's, in meV per formula unit": {"r²SCAN+rVV10": 60.8, "r²SCAN": 55.7, "PBEsol": 54.3, "LDA": 60.9, "HSE06": 60.1, "methods_agree_on_the_sign": "yes"}, "the rock salt phase's energy over the wurtzite phase's, in meV per formula unit": {"r²SCAN+rVV10": 5.9, "PBEsol": 25.4, "LDA": 37.0, "HSE06": 13.2, "methods_agree_on_the_sign": "yes among these, but there is no value in r²SCAN"}, "the zinc blende phase's energy over the wurtzite phase's, in meV per formula unit": {"r²SCAN+rVV10": 0.8, "r²SCAN": 2.9, "PBEsol": 0.9, "LDA": 0.2, "HSE06": 2.8, "methods_agree_on_the_sign": "too close to tell"}, "the wurtzite phase's gap, in eV": {"r²SCAN+rVV10": -1.79, "r²SCAN": -1.84, "PBEsol": -1.47, "LDA": -1.86, "HSE06": -1.8, "methods_agree_on_the_sign": "yes"}, "the wurtzite phase's last filled and first empty levels, in eV": {"HSE06": [0.95, -0.85]}}, "phases": {"wurtzite": {"search": "PET-MAD relaxed 51 starts, of which 51 kept this phase, and r²SCAN+rVV10 refined 2.", "r²SCAN+rVV10": {"a_A": 3.163, "c_A": 4.99, "c_over_a": 1.578, "mean_u": 0.3815, "least_and_most_buckling_of_a_column_A": [0.4, 0.84], "volume_per_cation_site_A3": 21.62, "by_element": {"Al": {"coordination": 3.9, "bond_A": 1.897, "bader_charge_e": 2.49}, "Y": {"coordination": 4.0, "bond_A": 2.2, "bader_charge_e": 1.98}, "B": {"coordination": 3.1, "bond_A": 1.53, "bader_charge_e": 2.24}, "N": {"coordination": 3.0, "bond_A": 1.796, "bader_charge_e": -2.4}}}, "r²SCAN": {"a_A": 3.168, "c_A": 4.999}, "PBEsol": {"a_A": 3.17, "c_A": 4.981}, "LDA": {"a_A": 3.154, "c_A": 4.895}, "gap_eV": {"r²SCAN+rVV10": 3.1, "r²SCAN": 3.06, "PBEsol": 2.64, "LDA": 2.56, "HSE06": 3.83}}, "layered hexagonal (held flat)": {"r²SCAN+rVV10": {"a_A": 3.369, "c_A": 4.279, "c_over_a": 1.27, "mean_u": 0.5, "least_and_most_buckling_of_a_column_A": [0.0, 0.0], "volume_per_cation_site_A3": 21.03, "by_element": {"Al": {"coordination": 4.3, "bond_A": 1.94, "bader_charge_e": 2.51}, "Y": {"coordination": 4.6, "bond_A": 2.222, "bader_charge_e": 1.98}, "B": {"coordination": 2.7, "bond_A": 1.487, "bader_charge_e": 2.22}, "N": {"coordination": 3.2, "bond_A": 1.82, "bader_charge_e": -2.41}}}, "r²SCAN": {"a_A": 3.373, "c_A": 4.296}, "PBEsol": {"a_A": 3.402, "c_A": 4.181}, "LDA": {"a_A": 3.374, "c_A": 4.144}, "gap_eV": {"r²SCAN+rVV10": 2.76, "r²SCAN": 2.79, "PBEsol": 2.36, "LDA": 2.35, "HSE06": 3.48}, "last_filled_and_first_empty_levels'_shifts_from_the_wurtzite_phase_eV": {"HSE06": [0.43, 0.09]}}, "rock salt": {"search": "PET-MAD relaxed 59 starts, of which 52 kept this phase, and r²SCAN+rVV10 refined 3.", "r²SCAN+rVV10": {"a_A": 4.218, "volume_per_cation_site_A3": 18.76, "by_element": {"Al": {"coordination": 5.1, "bond_A": 2.01, "bader_charge_e": 2.52}, "Y": {"coordination": 5.6, "bond_A": 2.288, "bader_charge_e": 2.01}, "B": {"coordination": 3.0, "bond_A": 1.485, "bader_charge_e": 2.25}, "N": {"coordination": 3.5, "bond_A": 1.843, "bader_charge_e": -2.42}}}, "PBEsol": {"a_A": 4.212}, "LDA": {"a_A": 4.176}, "gap_eV": {"r²SCAN+rVV10": 3.22, "PBEsol": 2.69, "LDA": 2.64, "HSE06": 3.99}, "last_filled_and_first_empty_levels'_shifts_from_the_wurtzite_phase_eV": {"HSE06": [-0.02, 0.14]}}, "zinc blende": {"search": "PET-MAD relaxed 59 starts, of which 59 kept this phase, and r²SCAN+rVV10 refined 3.", "r²SCAN+rVV10": {"a_A": 4.408, "volume_per_cation_site_A3": 21.41, "by_element": {"Al": {"coordination": 3.9, "bond_A": 1.898, "bader_charge_e": 2.48}, "Y": {"coordination": 4.0, "bond_A": 2.22, "bader_charge_e": 1.97}, "B": {"coordination": 3.1, "bond_A": 1.532, "bader_charge_e": 2.23}, "N": {"coordination": 2.9, "bond_A": 1.793, "bader_charge_e": -2.39}}}, "r²SCAN": {"a_A": 4.415}, "PBEsol": {"a_A": 4.412}, "LDA": {"a_A": 4.376}, "gap_eV": {"r²SCAN+rVV10": 2.7, "r²SCAN": 2.69, "PBEsol": 2.21, "LDA": 2.25, "HSE06": 3.37}, "last_filled_and_first_empty_levels'_shifts_from_the_wurtzite_phase_eV": {"HSE06": [0.0, -0.46]}}}, "r²SCAN+rVV10_structure_of_the_wurtzite_phase": {"cell_A": [[9.49, 0.0, 0.0], [0.0, 10.958, 0.0], [0.0, 0.0, 9.98]], "fractional_positions": {"Al": "0.9979 0.0130 0.0024; 0.1628 0.2398 0.9940; 0.0002 0.1644 0.2517; 0.1701 0.4074 0.2414; 0.9914 0.0032 0.4993; 0.1571 0.2456 0.5018; 0.9981 0.1681 0.7510; 0.1784 0.4104 0.7619; 0.0078 0.5023 0.9960; 0.0074 0.6771 0.2523; 0.1743 0.9324 0.2533; 0.9993 0.4972 0.5097; 0.1682 0.7625 0.5148; 0.9982 0.6664 0.7485; 0.1487 0.9303 0.7337; 0.3301 0.1599 0.2562; 0.5046 0.3977 0.2532; 0.4959 0.2265 0.5139; 0.3451 0.4863 0.9961; 0.5004 0.7694 0.9732; 0.4954 0.9282 0.2328; 0.4992 0.7512 0.5141; 0.4713 0.9211 0.7344; 0.8343 0.2452 0.0007; 0.6681 0.1567 0.2532; 0.6687 0.9840 0.4943; 0.8261 0.2440 0.5095; 0.6623 0.1442 0.7476; 0.8316 0.4099 0.7570; 0.6679 0.5074 0.9960; 0.8355 0.7524 0.9985; 0.8447 0.9178 0.2445; 0.6630 0.4874 0.5219; 0.8360 0.7465 0.5094; 0.6676 0.6680 0.7484; 0.8232 0.9166 0.7542", "Y": "0.1849 0.7656 0.9695; 0.4929 0.2216 0.9791; 0.3280 0.6670 0.2407; 0.3361 0.4935 0.5113; 0.8395 0.4206 0.2515; 0.6547 0.6871 0.2572", "B": "0.3014 0.0041 0.9328; 0.2790 0.0303 0.5161; 0.3266 0.1580 0.7410; 0.5133 0.4562 0.7827; 0.3900 0.6403 0.7800; 0.7226 0.0149 0.0171", "N": "0.0041 0.0054 0.1915; 0.1654 0.2428 0.1864; 0.9915 0.1668 0.4435; 0.1446 0.4033 0.4310; 0.9798 0.0071 0.6876; 0.1813 0.2467 0.6918; 0.9956 0.1732 0.9385; 0.1742 0.4086 0.9455; 0.0318 0.5177 0.1821; 0.1506 0.7749 0.1958; 0.0028 0.6654 0.4482; 0.1753 0.9396 0.4545; 0.0104 0.4945 0.7000; 0.1490 0.7648 0.7012; 0.9868 0.6607 0.9334; 0.1558 0.9546 0.9206; 0.3322 0.0080 0.1908; 0.5012 0.2346 0.2058; 0.3188 0.1501 0.4496; 0.5200 0.3908 0.4447; 0.3089 0.0193 0.6632; 0.4785 0.2100 0.7063; 0.3017 0.1399 0.8994; 0.5137 0.4216 0.9228; 0.3417 0.4686 0.1852; 0.4876 0.7789 0.1524; 0.3310 0.6847 0.4581; 0.5330 0.8910 0.4154; 0.3714 0.5070 0.7290; 0.4841 0.7375 0.7095; 0.3671 0.6467 0.9233; 0.4213 0.9205 0.9114; 0.6821 0.9998 0.1638; 0.8321 0.2317 0.1884; 0.6675 0.1519 0.4465; 0.8311 0.4138 0.4760; 0.6542 0.9811 0.6857; 0.8239 0.2442 0.6996; 0.6954 0.1295 0.9408; 0.8355 0.4144 0.9514; 0.6435 0.4979 0.1803; 0.8511 0.7574 0.1846; 0.6650 0.6546 0.4826; 0.8411 0.9090 0.4363; 0.6510 0.4911 0.7150; 0.8316 0.7510 0.6976; 0.6698 0.6763 0.9395; 0.8252 0.9257 0.9502"}}, "notes_on_the_results": {"doubts": ["In r²SCAN, the rock salt phase distorted past our own limit of 0.40 Å rms. It ended 0.41 Å rms from that lattice's sites."]}, "run_times": ["one phase's search with PET-MAD, and its r²SCAN+rVV10 relaxations in our DFT code, 6 runs (96 atoms): 191 to 522 s each on 8 vCPUs (AMD EPYC, Intel Xeon).", "one route's r²SCAN+rVV10 relaxations and elastic bands in our DFT code, with starts and steps from PET-MAD (96 atoms): 1,020 s on 8 vCPUs (AMD EPYC).", "r²SCAN+rVV10 single points in our DFT code, with a search for lower electronic states and Bader charges (96 atoms): 874 s on 8 vCPUs (Intel Xeon).", "the phases, bands and saddle relaxed again in r²SCAN, in our DFT code, with steps from PET-MAD (96 atoms): 465 s on 8 vCPUs (Intel Xeon).", "r²SCAN single points in our DFT code, with a search for lower electronic states (96 atoms): 193 s on 8 vCPUs (AMD EPYC 9755).", "the phases, bands and saddle relaxed again in PBEsol, in our DFT code, with steps from PET-MAD (96 atoms): 1,214 s on 8 vCPUs (Intel Xeon).", "PBEsol single points in our DFT code, with a search for lower electronic states (96 atoms): 71 s on 8 vCPUs (Intel Xeon).", "the phases, bands and saddle relaxed again in LDA, in our DFT code, with steps from PET-MAD (96 atoms): 514 s on 8 vCPUs (Intel Xeon).", "LDA single points in our DFT code, with a search for lower electronic states (96 atoms): 68 s on 8 vCPUs (Intel Xeon).", "HSE06 single points in our DFT code, with a search for lower electronic states (96 atoms): 37 s on one H100."]}